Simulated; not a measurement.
{"formula": "BaPd2As2", "space_group": "I4/mmm", "property": "sound speeds, the Debye temperature, and rough estimates of the thermal conductivity", "method": {"name": "Christoffel's equation for sound, starting from the crystal as relaxed in vdW-DF3-opt2", "program": "VASP 6.6.1", "in_general": "The elastic constants, from strained cells in the ground state's own method, give the speeds and the Debye temperature. Cahill's model gives the conductivity of a glass, and Slack's formula a rough one for the crystal, with no scattering calculated and the anharmonicity guessed from Poisson's ratio. In our test on 51 measured crystals, with r²SCAN's elastic constants, Slack's was typically off by a factor of 2.6, either way. The ground state's own program gives the stresses. Our own scripts fit the elastic constants to them, and apply the published formulas."}, "structure": {"cell": {"a": 4.503, "c": 10.406}, "sites": [["Ba", "2a", 0, 0, 0], ["Pd", "4d", 0, 0.5, 0.25], ["As", "4e", 0, 0, 0.3702]], "relaxed_in": "vdW-DF3-opt2", "starting_structure": "a calculated one from the Materials Project"}, "values": {"longitudinal_sound_speed_of_a_polycrystal_in_km/s": null, "shear_sound_speed_of_a_polycrystal_in_km/s": null, "Debye_mean_of_the_sound_speeds_in_km/s": null, "highest_sound_speed_in_any_direction_in_km/s": null, "lowest_sound_speed_in_any_direction_in_km/s": null, "acoustic_impedance_of_a_polycrystal_in_MRayl": null, "Debye_temperature_from_the_elastic_constants_in_K": null, "least_lattice_thermal_conductivity_at_300_K_by_Cahill's_model_in_W/(m_K)": null, "lattice_thermal_conductivity_at_300_K_by_Slack's_formula_in_W/(m_K)": null}, "notes_on_the_results": {"notes": ["Sound, from the elastic constants by VASP's vdW-DF3-opt2: not settled. Two cells with opposite strains lie on average 1.59 meV per atom lower than they would if their stress were linear in the strain, so the stresses give no reliable elastic constants. That happens where a strain of that size tips the atoms towards another arrangement."]}, "run_times": {"this_calculation": ["The learned potential PET-OMat, finite-difference Hessian to precondition DFT's relaxation, 5 runs (5 atoms): 8 to 12 s each on 4 vCPUs, summing to 47 s.", "VASP, vdW-DF3-opt2 relaxation in a fixed cell for the elastic constants, 5 runs (5 atoms, 15×15×15 k-mesh): from 4.1 min (2 steps) to 4.0 h (11 steps) on 16 vCPUs, summing to 6.0 h.", "VASP, vdW-DF3-opt2 single point for the elastic constants (5 atoms, 15×15×15 k-mesh): 2.8 min on 16 vCPUs (AMD EPYC).", "Together these used 97 vCPU-hours."]}}